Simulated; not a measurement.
{"formula": "TlTaO3", "space_group": "P-31c", "property": "electric field gradients and quadrupole couplings", "method": {"name": "r²SCAN+rVV10", "program": "dft", "known_error": "In our tests on 74 crystals, 83 quadrupole couplings of various elements lay typically 10% from the measured ones, and within 25% four times in five, though small ones can be far off."}, "notes": ["The gradients are for atoms at rest. Vzz is the tensor's principal value of largest size. A coupling is the size of eQVzz/h, for the isotope's tabulated quadrupole moment Q (Stone, IAEA, INDC(NDS)-0833, 2021). A site's number counts its element's sites in the structure's order.", "Spin–orbit coupling is left out, which can move the gradients at and beside Tl and Ta. In our tests it moved some heavy elements' by next to nothing, and Bi's in Bi₂Se₃ by over half.", "We haven't compared a gradient at Tl with measurement, so the known error doesn't cover it.", "The remaining notes are on the crystal's structure and ground state.", "The gap in r²SCAN+rVV10 is typically 20 to 30% too narrow, by our tests.", "With spin–orbit coupling a gap in r²SCAN+rVV10 is usually too narrow, so it needn't be nearer the real one than the gap without."], "values": {"sites": {"Tl": {"Vzz_1e21_V_per_m2": -5.75, "asymmetry": 0.0}, "Ta1": {"Vzz_1e21_V_per_m2": -1.23, "asymmetry": 0.0, "isotope": "181Ta", "quadrupole_coupling_size_MHz": 93.9, "highest_NQR_line_MHz": 20.1}, "Ta2": {"Vzz_1e21_V_per_m2": -1.5, "asymmetry": 0.0, "isotope": "181Ta", "quadrupole_coupling_size_MHz": 115, "highest_NQR_line_MHz": 24.7}, "O": {"Vzz_1e21_V_per_m2": 1.48, "asymmetry": 0.29, "Vzz_axis": "at 64° to its shortest bond (to Ta)", "isotope": "17O", "quadrupole_coupling_size_MHz": 0.918, "highest_NQR_line_MHz": 0.271}}}, "structure": {"cell": {"a": 5.353, "c": 13.563}, "sites": [["Tl", "4f", "1/3", "2/3", 0.5596], ["Ta", "2a", 0, 0, 0.25], ["Ta", "2c", "1/3", "2/3", 0.25], ["O", "12i", 0.0596, 0.3334, 0.168]], "relaxed_in": "r²SCAN+rVV10", "starting_structure": "a calculated one from the Open Quantum Materials Database"}, "ground_state": {"method": "r²SCAN+rVV10", "program": "dft", "energy_above_hull_meV_per_atom": 39, "magnetic_order": "none"}, "notes_on_the_results": {"notes": ["By Löwdin's projections, O's p orbital along the axis of Vzz holds 1.62 electrons, and the two across it 1.66 each on average. These counts move charge from anions to cations, so they compare only between sites with like neighbours, and to about 0.03 electron. In our tests an imbalance of under 0.2 electron followed the gradient poorly.", "The remaining notes are on the crystal's structure and ground state.", "The crystal lies 39 meV per atom above another structure of this formula, one from the Materials Project in space group C2/c."]}, "run_times": {"this_property": ["r²SCAN+rVV10 single point with electric field gradients (20 atoms, 147 k-points): 12 s on 16 vCPUs (Intel Xeon).", "r²SCAN+rVV10 single point (20 atoms, 147 k-points): 11 s on 16 vCPUs (Intel Xeon).", "Together these used 6.1 vCPU-minutes."]}}